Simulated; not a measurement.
{"formula": "Mn3Sn", "space_group": "Pm-3n", "property": "relaxed structure and formation energy", "method": {"name": "r²SCAN", "program": "dft", "known_error": "On magnetic metals in our tests, it missed measured formation enthalpies by 0.08 eV per atom and volumes by 2% on average. Its competing phases and elements may have used any of our builds. Put on one zero, their energies agreed within 0.13 meV per atom in nine of ten, but about one magnetic run in fifty ended in another state."}, "notes": ["A learned potential took the relaxation's first steps, and DFT finished it. No distortion of lower symmetry was looked for, except any that an order of spins or orbitals brings, so the crystal may be unstable against one.", "The values with spin–orbit coupling rest on a further run, with no atom moved and the spins started along c. All the others leave it out.", "The hull is built from a list of measured and predicted phases of these elements, in the same method. Most of those were relaxed by a learned potential and then loosely by DFT, which in a few left the potential's cell as it was.", "In our tests the cohesive energies of 22 transition metals missed by 0.4 eV per atom on average, and a compound carries its elements' errors in proportion.", "The states at the Fermi level are averaged over about 0.1 eV.", "r²SCAN puts grey tin, the reference for Sn, about 0.1 eV per atom too far below white tin, the metal (against the real difference in Mehl et al., arXiv:2010.07168). So a metal's formation energy can be about 0.1 eV too high for each Sn atom, as our fit to measured intermetallics also finds, with a wide scatter. That changes its energy above the hull only where elemental Sn is a competing phase.", "r²SCAN can give a metal moments that are too large, or that the real one lacks, and can choose the wrong order.", "r²SCAN's large moments on Mn made several metals' volumes over 5% too large in our tests."], "caution": "Some of these results are doubtful; see the notes after them.", "structure": {"cell": {"a": 5.118}, "sites": [["Mn", "6c", 0.25, 0, 0.5], ["Sn", "2a", 0, 0, 0]], "relaxed_in": "r²SCAN", "before_relaxation": {"source": "a calculated one from the Alexandria database", "space_group": "Pm-3n", "cell": {"a": 5.059}, "sites": [["Mn", "6c", 0.25, 0, 0.5], ["Sn", "2a", 0, 0, 0]]}}, "values": {"formation_energy_eV_per_atom": -0.005, "energy_above_hull_meV_per_atom": 51, "cohesive_energy_eV_per_atom": 3.24, "band_gap_eV": 0.0, "states_at_fermi_level_per_eV_per_atom": 0.63, "unenhanced_sommerfeld_coefficient_mJ_per_K2_per_mol_of_atoms": 1.49, "density_g_per_cm3": 7.02, "volume_Å3_per_atom": 16.76, "magnetic_order": "ferrimagnetic", "kind_of_order_is_decided_in_this_method": true, "net_moment_μB_per_formula_unit": 3.8, "formation_energy_with_spin_orbit_eV_per_atom": -0.004, "band_gap_with_spin_orbit_eV": 0.0, "states_at_fermi_level_with_spin_orbit_per_eV_per_atom": 0.61, "dimensions_of_bonding": 3, "is_polar": false, "nearest_neighbours_Å": {"Mn–Mn": 2.56, "Mn–Sn": 2.86}, "neighbours": {"Mn": "10 Mn (2 at 2.56 and 8 at 3.13 Å) and 4 Sn at 2.86 Å", "Sn": "12 Mn at 2.86 Å [icosahedron]"}, "lowest_mixture_of_other_formulas": [{"formula": "Mn3Sn2", "space_group": "Pnma", "share_of_atoms": 0.625, "formation_energy_eV_per_atom": -0.062, "structure_is_from": "the Materials Project"}, {"formula": "Mn", "share_of_atoms": 0.375}], "energy_above_that_mixture_meV_per_atom": 34}, "measured": ["Measured on Mn3Sn (P63/mmc): Sommerfeld coefficient 8.12 mJ/(K²·mol of atoms) (single crystal, fit over 2-15 K, low-temperature specific heat).", "Measured on Mn3Sn (P63/mmc): band gap 0 eV (a metal, no gap).", "Measured on Mn3Sn (P63/mmc): volume 15.77 Å³/atom (diffraction)."], "notes_on_the_results": {"notes": ["The formation energy is relative to antiferromagnetic δ-Mn (lower in r²SCAN than its usual form) and grey Sn.", "The crystal lies 51 meV per atom above another structure of this formula, one built by analogy with a form of Ni₃Sn, in space group Pm-3m. That structure has a formation energy of −0.056 eV per atom and 16.9 Å³ per atom, and is listed with 4 atoms in its primitive cell. On its own mesh of k-points, that structure's gap is zero in r²SCAN.", "Another structure of this formula, a measured one (COD 1522909) in space group P6_3/mmc, lies 34 meV per atom below the crystal.", "In its magnetic order, a distortion strains the crystal by up to 0.9% and shifts atoms by up to 0.03 Å, which is averaged out in the structure that is given."]}, "run_times": {"relaxation_and_ground_state": ["The learned potential PET-OMat, first guess at the structure, which DFT may not use (8 atoms): 11 s on 4 vCPUs (Intel Xeon).", "r²SCAN single point, 12 runs (spin-polarised): from 10 s (8 atoms, 5×5×5 k-mesh) to 37 s (16 atoms, 128 k-points, light settings) on 4 vCPUs (Intel Xeon), summing to 5.1 min.", "r²SCAN single point, 5 runs (16 atoms, spin-polarised): from 8 s (128 k-points, light settings) to 31 s (350 k-points) on 16 vCPUs (Intel Xeon), summing to 80 s.", "r²SCAN relaxation, 5 runs (spin-polarised): from 10 s (8 atoms, 250 k-points, 7 steps) to 24 s (16 atoms, 5×5×5 k-mesh, 8 steps) on 16 vCPUs (Intel Xeon), summing to 88 s.", "r²SCAN single point with band energies (8 atoms, 686 k-points, bands at 168 k-points, spin-polarised): 25 s on 16 vCPUs (Intel Xeon).", "r²SCAN single point with density of states (8 atoms, 128 k-points, 1,024-point k-mesh for the density of states, spin-polarised): 29 s on 4 vCPUs (Intel Xeon).", "r²SCAN+SOC single point with density of states (8 atoms, 128 k-points, 1,024-point k-mesh for the density of states): 17 s on 16 vCPUs (Intel Xeon).", "Together these used 79 vCPU-minutes."]}}